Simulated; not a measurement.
{"formula": "SrCu4Si2", "space_group": "Cmmm", "property": "orbital make-up of the electronic states", "method": {"name": "r²SCAN, with Löwdin's projections of the states", "program": "our DFT code", "known_error": "In our tests on 61 crystals, our DFT code and VASP agreed within 0.05 eV on a centre and 1 point on a share nine times in ten, but another choice of orbitals often changes a share by 10 to 60% of itself, and typically moves a centre by 0.1 eV, or by 0.3 for an early metal's d and 0.7 for a metal's p."}, "notes": ["Our DFT code projects the states on free atoms' orbitals, made orthogonal by Löwdin's method, and our own script averages over energy, so counts and shares are approximate.", "A shell's centre is the mean energy of the middle 80% of its filled states, over all its element's atoms, and its marks are the means around their 10% and 90% points. Its count includes its share of the bonds, so a formally empty shell has one too.", "Energies are from the Fermi level, and states are counted down to −12 eV, or −17 for Si 3p. A shell may have gaps between its marks, so its centre is a mean and needn't be a level. Weight in a distant band can pull a mark far out, and the centre too.", "Densities of states are of both spins, and are converged to about 5%, except beside narrow peaks and in dips. Those at the Fermi level are averaged over about 0.1 eV, so beside a steep edge they take in its tail.", "The rest of the states lies in shells that aren't named, such as most elements' outer s, or in no orbital, as between the atoms. Most metals' empty p shells aren't projected on, so their neighbours' counts and shares take in part of that weight.", "The empty d shell of Sr is projected on for the shares, and not for the counts.", "The d shell of Sr is wide enough to take in part of the neighbours' states, so its weight at the Fermi level can be too high."], "structure": {"cell": {"a": 4.144, "b": 12.68, "c": 4.176}, "sites": [["Sr", "2a", 0, 0, 0], ["Cu", "4i", 0, 0.3086, 0], ["Cu", "4j", 0, 0.1934, 0.5], ["Si", "4j", 0, 0.3981, 0.5]], "relaxed_in": "r²SCAN", "starting_structure": "a calculated one from the Alexandria database"}, "values": {"filled_shells": {"Cu 3d": {"electrons_per_atom": 9.8, "centre_eV": -3.31, "lower_mark_eV": -4.5, "upper_mark_eV": -2.2}, "Si 3p": {"electrons_per_atom": 3.5, "centre_eV": -3.2, "lower_mark_eV": -6.2, "upper_mark_eV": -0.6}}, "states_at_the_fermi_level_per_eV_per_atom": 0.35, "mean_states_per_eV_per_atom_in_ranges_from_the_fermi_level": {"−1.5 to 0 eV": 0.39, "−0.3 to 0 eV": 0.39, "0 to 0.3 eV": 0.33, "0 to 1.5 eV": 0.26}, "shares_at_the_fermi_level_percent": {"Si 3p": 35, "Sr 4d": 18, "Cu 3d": 18, "the rest": 29}, "states_at_the_fermi_level_per_eV_per_atom_of_its_element": {"Sr 4d": 0.45, "Cu 3d": 0.11, "Si 3p": 0.43}}, "ground_state": {"method": "r²SCAN", "program": "our DFT code", "energy_above_hull_meV_per_atom": 53, "magnetic_order": "none"}, "notes_on_the_results": {"notes": ["Within 1.5 eV of the Fermi level the density of states, per eV and atom and averaged over about 0.1 eV, is highest (0.55) at the lower end of that range. Within 1.5 eV of the Fermi level it is lowest (0.21) at the upper end of that range."]}, "run_times": {"this_property": ["Our DFT code, r²SCAN single point with density of states, 2 runs (7 atoms, 9×9×9 k-mesh, 4,624-point k-mesh for the density of states): 24 s each on 16 vCPUs (AMD EPYC).", "Of these, the runs added for the analysis of the shells (methods run: r²SCAN) used 6.4 vCPU-minutes.", "Of these, the runs added for the analysis of the Fermi level (methods run: r²SCAN) used 6.4 vCPU-minutes.", "A calculation may also rest on runs that weren't added for it."]}}